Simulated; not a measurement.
{"formula": "Ba2LaInTe5", "space_group": "Cmc2_1", "property": "refractive index and optical absorption", "method": {"name": "r²SCAN+rVV10 by independent particles, moved to HSE06's gap, without excitons, local fields, phonons or spin–orbit coupling", "program": "dft", "known_error": "In our tests on 54 crystals with direct gaps over 1.2 eV, it missed the refractive index measured below the gap by 3% on average, while Abbe numbers were about a quarter too high, and absorption near the edge was often only half the measured."}, "notes": ["If p, d or f levels of Te form a band edge, spin–orbit coupling mixes them, which can brighten a weak or forbidden transition, though not one that parity forbids. r²SCAN+rVV10 misplaces the f levels of La, so the transitions from or to them are unreliable.", "The onsets share the error of HSE06's gap. In our tests on 150 semiconductors to which it gave 1 to 4 eV, HSE06 missed the measured gap by 0.3 eV on average, and was up to about 1 eV too narrow in ionic ones.", "The remaining notes are on the crystal's structure and ground state.", "Without spin–orbit coupling, a narrow gap in r²SCAN+rVV10 of a compound of Sb, Te, Hg or Tl can be too wide as well as too narrow.", "With spin–orbit coupling a gap in r²SCAN+rVV10 is usually too narrow, so it needn't be nearer the real one than the gap without."], "caution": "Some of these results are doubtful; see the notes after them.", "values": {"refractive_index_at_long_wavelengths": 2.76, "electronic_permittivity": 7.6, "refractive_index_at_589_nm": 3.12, "refractive_index_at_589_nm_by_polarisation": {"along a": 3.2, "along b": 2.94, "along c": 3.21}, "birefringence_at_long_wavelengths": 0.142, "birefringence_at_589_nm": 0.276, "abbe_number": null, "onset_of_direct_absorption_at_1_per_μm_eV": 1.47, "onset_above_band_gap_eV": 0.14, "onset_of_direct_absorption_at_10_per_μm_eV": 2.62, "direct_absorption_at_589_nm_per_μm": 4.4, "efficiency_of_an_ideal_solar_cell_0.5_μm_thick_by_direct_absorption_percent": 28.3}, "structure": {"cell": {"a": 4.631, "b": 20.497, "c": 14.202}, "sites": [["Ba", "4a", 0, 0.1173, 0], ["Ba", "4a", 0, 0.1267, 0.3629], ["La", "4a", 0, 0.2083, 0.664], ["In", "4a", 0, 0.4439, 0.2479], ["Te", "4a", 0, 0.0449, 0.6323], ["Te", "4a", 0, 0.2929, 0.0118], ["Te", "4a", 0, 0.3129, 0.3241], ["Te", "4a", 0, 0.3604, 0.6796], ["Te", "4a", 0, 0.496, 0.9203]], "relaxed_in": "r²SCAN+rVV10", "starting_structure": "a calculated one from the Alexandria database"}, "ground_state": {"method": "r²SCAN+rVV10", "program": "dft", "energy_above_hull_meV_per_atom": 0, "magnetic_order": "none"}, "notes_on_the_results": {"notes": ["Every transition is moved up by 0.33 eV, which makes the least direct gap 1.33 eV, as in HSE06. That is also its band gap.", "The transition across r²SCAN+rVV10's least direct gap, at Γ, is weak: its Kane energy 2|p|²/m is 0.56 eV, as a mean over polarisations (0.00 along a, 1.7 along b and 0.00 along c). The first transition at that point whose mean Kane energy is 1 eV or more lies 0.10 eV higher.", "The polarisations' onsets lie close together: their spread, from where one reaches 1 per μm to where all do, is 0.03 eV.", "Up to 8 eV, the mean ε₂, smoothed, has peaks of 10 at 3.9 eV and 11 at 5.3 eV.", "Light of 589 nm lies above the direct gap, so the index there is the real part of a complex one, which we haven't tested and which can change fast with the wavelength. The mean index rises by 0.2775 from 656 to 486 nm, for an Abbe number of 7.6, which doesn't count, since the crystal absorbs at or near those wavelengths.", "Sunlight (AM1.5G) offers 35.2 mA/cm² above the band gap of 1.33 eV, of which a film 500 nm thick on a mirror, with no reflection at its front, absorbs 29.8. With only the radiative loss of a perfect absorber with that gap, a film's efficiency would be 28.3%.", "Spin–orbit coupling, which is left out, narrows the least direct gap by 0.24 eV, and may move the onsets by as much. The absorption at 589 nm could then be much stronger."]}, "run_times": {"this_property": ["HSE06 single point with band energies (18 atoms, 24 k-points, bands at 3 k-points): 62 s on 32 vCPUs (AMD EPYC).", "r²SCAN+rVV10 single point with independent-particle optics, 2 runs (18 atoms, 81 k-points): 76 s (1 k-point for the optics, 75 empty bands) and 26 min (158 empty bands) on 16 vCPUs (AMD EPYC).", "Together these used 7.9 vCPU-hours."]}}